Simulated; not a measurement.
{"series": "SiCl4* → SiCl3* + Cl* on TaSi₂(10-12)", "what_changes": "the layer that covers the face", "about": "These values are gathered from the members' own records, and the series may have further members that aren't given here. A pair of members is compared in the methods that have both. The methods disagree on it if two put it in opposite orders, each by more than any stated margin, and it's otherwise too close to tell if one is within that margin. Signs are counted likewise. A percentage is null where the mean size is within the margin. Agreement between methods doesn't show that they're right.", "quantities": [{"quantity": "the top above the free molecule, in eV", "methods_and_checks": ["Plane-wave PAW DFT. rev-vdW-DF2 made the structures and vibrations, from starts that learned potentials proposed, and r²SCAN+rVV10, optB88-vdW and RPBE are single points on those structures. optB88-vdW is close kin to rev-vdW-DF2, so their agreement shows little. RPBE has no dispersion, so it binds large fragments too weakly, to the slab and to each other. A star marks what is adsorbed. Energies are electronic, with no zero-point energy unless they say so. PET-MAD ran with D3 dispersion. A covered cell keeps its whole layer, and no barrier to getting through that is counted. Against 15 barriers of small molecules on Ru, Rh, Ir and NiAl, derived from measurements (three are those of functionals that match molecular beams, one of them RPBE), the mean absolute error was 0.41 eV (46% of the mean size) in rev-vdW-DF2, 0.50 (55%) in r²SCAN+rVV10, 0.35 (39%) in optB88-vdW and 0.16 (18%) in RPBE. On average rev-vdW-DF2 put the 7 from the gas 0.56 eV (77%) too low, the 5 splittings on the surface 0.29 eV (31%) too low and the 3 recombinations 0.28 eV (22%) too high. In rev-vdW-DF2, 29 differences between them of over 0.2 eV (0.87 on average) were 58% off, and 86% had the right sign. So rev-vdW-DF2 missed our pass mark (0.2 eV and 25%, with differences under 50% off and 85% right in sign). RPBE met it. Trends between faces are barely tested. No measured case had a halogen, a precursor or a large ligand, or was on Mo or a silicide. That check is of clean faces. Among spectators only two values were checked, water's binding among O on Ru and CO's barrier to burning among O on Rh (with 0.44 of a layer, against the measured 0.5), and the mean absolute error was 0.18 eV (20% of the mean size) in rev-vdW-DF2, 0.33 (37%) in r²SCAN+rVV10, 0.18 (21%) in optB88-vdW and 0.27 (30%) in RPBE. These are too few for a pass."], "members": [{"member": "none", "rev-vdW-DF2": 0.08, "r²SCAN+rVV10": 0.16, "optB88-vdW": 0.02, "RPBE": 1.01}, {"member": "Br*, 10 in the cell, or 6.5 a nm²", "note": "Its own record lists doubts. ", "rev-vdW-DF2": 1.87, "r²SCAN+rVV10": 2.15, "optB88-vdW": 1.73, "RPBE": 3.57}, {"member": "I*, 10 in the cell, or 6.5 a nm²", "note": "The reactants are still whole on both sides of this saddle, so it only changes how they're bound. Its own record lists doubts. ", "rev-vdW-DF2": 2.54, "r²SCAN+rVV10": 2.8, "optB88-vdW": 2.53, "RPBE": 4.19}, {"member": "Cl*, 12 in the cell, or 7.9 a nm²", "note": "Its own record lists doubts. ", "r²SCAN+rVV10": 2.11, "optB88-vdW": 1.67, "RPBE": 3.43}, {"member": "Si*, 18 in the cell, or 11.8 a nm²", "rev-vdW-DF2": 0.05, "r²SCAN+rVV10": 0.19, "optB88-vdW": -0.04, "RPBE": 0.92}, {"member": "F*, 24 in the cell, or 15.7 a nm²", "note": "Its own record lists doubts. ", "optB88-vdW": 1.55, "RPBE": 3.19}]}]}